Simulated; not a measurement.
{"formula": "NaAg3TiS4", "space_group": "P-43m", "property": "orbital make-up of the electronic states", "method": {"name": "r²SCAN, with Löwdin's projections of the states", "program": "our DFT code", "known_error": "In our tests on 61 crystals, our DFT code and VASP agreed within 0.05 eV on a centre and 1 point on a share nine times in ten, but another choice of orbitals often changes a share by 10 to 60% of itself, and typically moves a centre by 0.1 eV, or by 0.3 for an early metal's d and 0.7 for a metal's p."}, "notes": ["Our DFT code projects the states on free atoms' orbitals, made orthogonal by Löwdin's method, and our own script averages over energy, so counts and shares are approximate.", "A shell's centre is the mean energy of the middle 80% of its filled states, over all its element's atoms, and its marks are the means around their 10% and 90% points. Its count includes its share of the bonds, so a formally empty shell has one too.", "Energies are from the valence-band top, and states are counted down to −12 eV, or −17 for Ti 3d and S 3p. A shell may have gaps between its marks, so its centre is a mean and needn't be a level. Weight in a distant band can pull a mark far out, and the centre too.", "The shares of the highest filled and the lowest empty state are means over any states that are degenerate with them. Those within 0.3 eV can differ, since a flatter band nearby can outweigh that state.", "The rest of the states lies in shells that aren't named, such as most elements' outer s, or in no orbital, as between the atoms. Most metals' empty p shells aren't projected on, so their neighbours' counts and shares take in part of that weight.", "The remaining notes are on the crystal's structure and ground state.", "r²SCAN puts Cu's and Ag's filled d levels too high, so such a compound's gap is typically 0.6 to 1.1 eV too narrow, and can close."], "structure": {"cell": {"a": 6.024}, "sites": [["Na", "1a", 0, 0, 0], ["Ag", "3c", 0, 0.5, 0.5], ["Ti", "1b", 0.5, 0.5, 0.5], ["S", "4e", 0.2777, 0.2777, 0.2777]], "relaxed_in": "r²SCAN", "starting_structure": "a calculated one, made by putting other elements into a structure from the Materials Project or the Crystallography Open Database and relaxing it with the learned potential PET-OMat"}, "values": {"filled_shells": {"Ag 4d": {"electrons_per_atom": 9.8, "centre_eV": -3.66, "lower_mark_eV": -4.9, "upper_mark_eV": -1.7}, "Ti 3d": {"electrons_per_atom": 2.8, "centre_eV": -2.82, "lower_mark_eV": null, "upper_mark_eV": -1.4}, "S 3p": {"electrons_per_atom": 4.9, "centre_eV": -3.11, "lower_mark_eV": -5.0, "upper_mark_eV": -0.6}}, "shares_within_0.3_eV_of_the_valence_band_top_percent": {"S 3p": 67, "Ag 4d": 29, "the rest": 3}, "shares_within_0.3_eV_of_the_conduction_band_bottom_percent": {"Ti 3d": 70, "S 3p": 16, "Ag 4d": 4, "the rest": 10}, "shares_of_the_highest_filled_state_percent": {"S 3p": 68, "Ag 4d": 30, "the rest": 2}, "shares_of_the_lowest_empty_state_percent": {"Ti 3d": 68, "S 3p": 12, "Ag 4d": 4, "the rest": 15}}, "ground_state": {"method": "r²SCAN", "program": "our DFT code", "energy_above_hull_meV_per_atom": 0, "magnetic_order": "none"}, "notes_on_the_results": {"notes": ["Part of Ti 3d lies far down, among the s bands, which pull its lower mark down to −7.1 eV, so that isn't given as a value."]}, "run_times": {"this_property": ["Our DFT code, r²SCAN single point with density of states (9 atoms, 4×4×4 k-mesh, 9×9×9 k-mesh for the density of states): 9 s on 16 vCPUs (Intel Xeon)."]}}